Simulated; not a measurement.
{"formula": "C13H17ClN2O3S", "space_group": "P-1", "property": "spin–orbit splittings at the band edges", "method": {"name": "r²SCAN with spin–orbit coupling", "program": "dft", "known_error": "In our tests on 11 semiconductors with no atom heavier than tellurium, r²SCAN's split-off energies were typically 5% under the measured ones (in Carrier and Wei, arXiv:cond-mat/0403409), while its gaps are usually too narrow, and its spin splittings have had only one test against measurement (Sakano et al., arXiv:1205.3005)."}, "notes": ["The bands, and so the gap, were made self-consistent with spin–orbit coupling, with no atom moved.", "The crystal has an inversion, which with time reversal keeps every level twofold, so no band's spins are split.", "Coordinates of k are in the reciprocal axes of the conventional cell.", "The remaining notes are on the crystal's structure and ground state.", "In a crystal of molecules, the gap in r²SCAN+rVV10 was typically 35 to 45% narrower than by G₀W₀ in our tests."], "structure": {"cell": {"a": 7.37, "b": 9.052, "c": 10.654, "alpha": 98.73, "beta": 99.39, "gamma": 100.93}, "sites": [["C", "2i", 0.0061, 0.1918, 0.0469], ["C", "2i", 0.028, 0.7143, 0.8323], ["C", "2i", 0.0564, 0.2849, 0.9465], ["C", "2i", 0.0819, 0.81, 0.7345], ["C", "2i", 0.1498, 0.7702, 0.511], ["C", "2i", 0.2792, 0.0102, 0.4371], ["C", "2i", 0.3086, 0.1697, 0.4781], ["C", "2i", 0.3296, 0.9524, 0.322], ["C", "2i", 0.3348, 0.3747, 0.6527], ["C", "2i", 0.3797, 0.2676, 0.4005], ["C", "2i", 0.4045, 0.0522, 0.2469], ["C", "2i", 0.4267, 0.2099, 0.2848], ["C", "2i", 0.4825, 0.8501, 0.1109], ["H", "2i", 0.0489, 0.651, 0.0835], ["H", "2i", 0.0412, 0.6073, 0.6061], ["H", "2i", 0.0812, 0.2135, 0.8619], ["H", "2i", 0.098, 0.3742, 0.2141], ["H", "2i", 0.1213, 0.8956, 0.9989], ["H", "2i", 0.117, 0.1312, 0.0735], ["H", "2i", 0.1405, 0.653, 0.8563], ["H", "2i", 0.1902, 0.9834, 0.6069], ["H", "2i", 0.2749, 0.4498, 0.5942], ["H", "2i", 0.2924, 0.3891, 0.7461], ["H", "2i", 0.3109, 0.8303, 0.2936], ["H", "2i", 0.3483, 0.767, 0.0946], ["H", "2i", 0.3986, 0.3901, 0.4304], ["H", "2i", 0.4206, 0.1698, 0.8075], ["H", "2i", 0.4888, 0.4019, 0.666], ["H", "2i", 0.4817, 0.286, 0.2238], ["H", "2i", 0.4581, 0.1611, 0.9758], ["O", "2i", 0.1174, 0.9502, 0.7559], ["O", "2i", 0.2625, 0.2174, 0.594], ["O", "2i", 0.4577, 0.0035, 0.1341], ["N", "2i", 0.0907, 0.7232, 0.6182], ["N", "2i", 0.2054, 0.9217, 0.5214], ["S", "2i", 0.1448, 0.6319, 0.3848], ["Cl", "2i", 0.274, 0.4296, 0.009]], "relaxed_in": "r²SCAN+rVV10", "starting_structure": "a measured one from the Crystallography Open Database"}, "values": {"r²SCAN_gap_without_the_coupling_eV": 2.38, "r²SCAN_gap_with_the_coupling_eV": 2.38, "valence_top_at": "zone-boundary point k = (0.5, 0, −0.5)", "conduction_bottom_at": "Γ", "valence_spin_splitting_meV": 0, "valence_spin_splitting_coefficient_α_eV_Å": 0, "conduction_spin_splitting_meV": 0, "conduction_spin_splitting_coefficient_α_eV_Å": 0}, "ground_state": {"method": "r²SCAN+rVV10", "program": "dft", "energy_above_hull_meV_per_atom": 218, "magnetic_order": "none"}, "notes_on_the_results": {"notes": ["Without the coupling, neither edge is a threefold level that lies clear of the other bands, so no split-off energy is given.", "The remaining notes are on the crystal's structure and ground state.", "Its volume ends 8% smaller than in the measured structure from which it began. The calculation leaves out thermal and zero-point expansion."]}, "run_times": {"this_property": ["r²SCAN single point, 2 runs (74 atoms): 6 s (18 k-points) and 18 s (60 k-points) on 16 vCPUs (AMD EPYC).", "r²SCAN single point with band energies, 2 runs (74 atoms, 18 k-points): 25 s (bands at 29 k-points) and 43 s (bands at 81 k-points) on 16 vCPUs (Intel Xeon).", "r²SCAN+SOC single point with band energies (74 atoms, 18 k-points, with a search for the band edges over many further k-points): 62 s on 16 vCPUs (Intel Xeon).", "Together these used 41 vCPU-minutes."]}}